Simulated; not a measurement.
{"formula": "IrAgIn4", "space_group": "I4/mcm", "property": "Mössbauer parameters", "of": {"nucleus": "193Ir"}, "method": {"name": "r²SCAN", "program": "dft", "known_error": "These runs use's own PAW data, which differ from the ground state's."}, "notes": ["Spin–orbit coupling is left out, which can move the gradients at and beside Ir and In. In our tests it moved some heavy elements' by next to nothing, and Bi's in Bi₂Se₃ by over half."], "values": {"sites": {"Ir": {"isomer_shift_mm_per_s": -0.87, "quadrupole_splitting_mm_per_s": 0.46, "Vzz_1e21_V_per_m2": 2.99, "asymmetry": 0, "Vzz_axis": "along c (towards a neighbouring Ag)"}}}, "structure": {"cell": {"a": 6.677, "c": 11.411}, "sites": [["Ir", "4a", 0, 0, 0.25], ["Ag", "4c", 0, 0, 0], ["In", "16l", 0.162, 0.662, 0.1369]], "relaxed_in": "r²SCAN", "starting_structure": "a calculated one, made by putting other elements into a structure from the Materials Project or the Crystallography Open Database and relaxing it with the learned potential PET-OMat"}, "ground_state": {"method": "r²SCAN", "program": "dft", "energy_above_hull_meV_per_atom": 52, "magnetic_order": "none"}, "notes_on_the_results": {"notes": ["The parameters are for atoms at rest. Velocities are for the γ ray of 73 keV. The splitting has the sign of eQVzz, for the ground level's tabulated quadrupole moment Q of +751 mb (Stone, IAEA, INDC(NDS)-0833, 2021).", "At Ir, a coarser mesh of k-points changes the quadrupole splitting by 0.04 mm/s.", "By Löwdin's projections in the DFT code, Ir's d orbitals hold 8.27 electrons, and dxy + dx²−y² − (dxz + dyz)/2 − dz² is +0.06, with z along the axis of Vzz. These counts move charge from anions to cations, so they compare only between sites with like neighbours, and to about 0.03 electron. A positive imbalance makes Vzz more positive, but uneven p orbitals, which aren't counted, often outweigh it.", "The isomer shift is against Ir metal, from the density at the nucleus by a straight line that is fitted to the measured shifts of 7 sites. So few sites make the known error itself unsure, and five of them are complex ions, which we calculated in salts of our own choice."]}, "run_times": {"this_property": ["r²SCAN single point with electric field gradients (12 atoms, 800 k-points): 86 s on 4 vCPUs (Intel Xeon).", "r²SCAN single point with electric field gradients on a coarser k-mesh as a check (12 atoms, 432 k-points): 25 s on 4 vCPUs (Intel Xeon).", "r²SCAN single point (12 atoms, 432 k-points): 36 s on 4 vCPUs (AMD EPYC).", "Together these used 9.8 vCPU-minutes."]}}